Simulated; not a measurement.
{"formula": "CaEuRh2Sn4", "space_group": "Amm2", "property": "plasma frequency and Fermi velocity", "method": {"name": "r²SCAN", "program": "The DFT code and BoltzTraP2 26.3.1", "known_error": "In our tests on 28 metals, its plasma frequencies missed the measured ones by 13% in the median and were mostly too high, most of all in the magnets Fe and FeSn, at 1.7 and 2.6 times the measured."}, "notes": ["BoltzTraP2 interpolated the bands from 3575 irreducible k-points. The sums over the Fermi surface are at 300 K, without spin–orbit coupling, averaged over magnetic domains. The plasma frequency is Drude's, unscreened. All electrons are taken to have one mean free path λ, which isn't calculated. Correlations that make electrons heavier are left out.", "These are the figures of the magnetic order that is given, and can change much with that order.", "The remaining notes are on the crystal's structure and ground state.", "r²SCAN puts Eu's filled 4f levels too high, which narrows the gap of a compound of divalent Eu or closes it, and its volume can be 5% too small.", "r²SCAN can choose the wrong magnetic order in a metal."], "caution": "The crystal's structure or ground state is in some doubt; see the notes after the results.", "values": {"plasma_frequency_eV": 3.2, "rms_fermi_velocity_1e5_m_per_s": 4.39, "resistivity_times_mean_free_path_1e-16_ohm_m2": 22.6, "lowest_plasma_frequency_eV": 2.84, "highest_plasma_frequency_eV": 3.52, "resistivity_times_mean_free_path_along_best_axis_1e-16_ohm_m2": 19.5, "resistivity_times_mean_free_path_along_worst_axis_1e-16_ohm_m2": 26.6}, "structure": {"cell": {"a": 7.462, "b": 4.388, "c": 11.095}, "sites": [["Ca", "2a", 0, 0, 0], ["Eu", "2b", 0.5, 0, 0.1299], ["Rh", "2a", 0, 0, 0.2747], ["Rh", "2b", 0.5, 0, 0.8552], ["Sn", "4c", 0.201, 0, 0.7134], ["Sn", "4c", 0.2969, 0, 0.4183]], "relaxed_in": "r²SCAN", "starting_structure": "a calculated one from the Open Quantum Materials Database"}, "ground_state": {"method": "r²SCAN", "program": "dft", "energy_above_hull_meV_per_atom": 1, "magnetic_order": "antiferromagnetic", "kind_of_order_is_decided_in_this_method": false}, "notes_on_the_results": {"notes": ["The plasma frequency is 3.52 eV along b, 3.20 along a and 2.84 along c, with a root mean square of 3.20. On their own k-mesh, these sums have 0.46 states per eV and atom at the Fermi level.", "The resistivity times λ is 19.5 × 10⁻¹⁶ Ω m² along b, 22.8 along a and 26.6 along c, with a harmonic mean of 22.6.", "The remaining notes are on the crystal's structure and ground state.", "The magnetic order is undecided, since the lowest states are too close to rank with confidence."]}, "run_times": {"this_property": ["r²SCAN single point with band energies, 17 runs (16 atoms, 288 k-points, spin-polarised): from 2.4 min (bands at 320 k-points) to 8.7 min (bands at 511 k-points) on 16 vCPUs, summing to 1.7 h.", "BoltzTraP2, band interpolation and Boltzmann transport, 4 runs (16 atoms, 26 bands): from 7 s (69 irreducible k-points) to 20 s (1,256 irreducible k-points) on 4 vCPUs (AMD EPYC), summing to 50 s.", "BoltzTraP2, band interpolation and Boltzmann transport (16 atoms, 26 bands, 3,575 irreducible k-points): 36 s on 32 vCPUs (AMD EPYC).", "Together these used 28 vCPU-hours."]}}